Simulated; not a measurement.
{"formula": "MgIr4Zn2Sn", "space_group": "P4/mmm", "property": "orbital make-up of the electronic states", "method": {"name": "r²SCAN, with Löwdin's projections of the states", "program": "our DFT code", "known_error": "In our tests on 61 crystals, our DFT code and VASP agreed within 0.05 eV on a centre and 1 point on a share nine times in ten, but another choice of orbitals often changes a share by 10 to 60% of itself, and typically moves a centre by 0.1 eV, or by 0.3 for an early metal's d and 0.7 for a metal's p."}, "notes": ["Our DFT code projects the states on free atoms' orbitals, made orthogonal by Löwdin's method, and our own script averages over energy, so counts and shares are approximate.", "A shell's centre is the mean energy of the middle 80% of its filled states, over all its element's atoms, and its marks are the means around their 10% and 90% points. Its count includes its share of the bonds, so a formally empty shell has one too.", "In our tests against measurement (in arXiv:1505.05245 and arXiv:2007.11150), r²SCAN put the d states of Zn and Cd 1.6 to 3.2 eV too high.", "Energies are from the Fermi level, and states are counted down to −12 eV, or −17 for Zn 3d, Sn 5s and Sn 5p. A shell may have gaps between its marks, so its centre is a mean and needn't be a level. Weight in a distant band can pull a mark far out, and the centre too.", "Densities of states are of both spins, and are converged to about 5%, except beside narrow peaks and in dips. Those at the Fermi level are averaged over about 0.1 eV, so beside a steep edge they take in its tail.", "The rest of the states lies in shells that aren't named, such as most elements' outer s, or in no orbital, as between the atoms. Most metals' empty p shells aren't projected on, so their neighbours' counts and shares take in part of that weight.", "These states are calculated without spin–orbit coupling, which would split Ir 5d and Sn 5p."], "values": {"filled_shells": {"Ir 5d": {"electrons_per_atom": 8.4, "centre_eV": -2.49, "lower_mark_eV": -5.2, "upper_mark_eV": -0.8}, "Zn 3d": {"electrons_per_atom": 10.0, "centre_eV": -6.97, "lower_mark_eV": -7.3, "upper_mark_eV": -5.9}, "Sn 5s": {"electrons_per_atom": 1.3, "centre_eV": -8.95, "lower_mark_eV": -10.7, "upper_mark_eV": -4.1}, "Sn 5p": {"electrons_per_atom": 2.9, "centre_eV": -4.89, "lower_mark_eV": -7.7, "upper_mark_eV": -1.6}}, "states_at_the_fermi_level_per_eV_per_atom": 0.23, "mean_states_per_eV_per_atom_in_ranges_from_the_fermi_level": {"−1.5 to 0 eV": 0.96, "−0.3 to 0 eV": 0.28, "0 to 0.3 eV": 0.22, "0 to 1.5 eV": 0.25}, "shares_at_the_fermi_level_percent": {"Ir 5d": 66, "Sn 5p": 8, "Zn 3d": 2, "Sn 5s": 1, "the rest": 23}, "states_at_the_fermi_level_per_eV_per_atom_of_its_element": {"Ir 5d": 0.31, "Zn 3d": 0.014, "Sn 5s": 0.02, "Sn 5p": 0.14}}, "structure": {"cell": {"a": 4.363, "c": 6.14}, "sites": [["Mg", "1a", 0, 0, 0], ["Ir", "4i", 0, 0.5, 0.2481], ["Zn", "1b", 0, 0, 0.5], ["Zn", "1c", 0.5, 0.5, 0], ["Sn", "1d", 0.5, 0.5, 0.5]], "relaxed_in": "r²SCAN", "starting_structure": "a calculated one from the Open Quantum Materials Database"}, "ground_state": {"method": "r²SCAN", "program": "our DFT code", "energy_above_hull_meV_per_atom": 31, "magnetic_order": "none"}, "notes_on_the_results": {"notes": ["Within 1.5 eV of the Fermi level the density of states, per eV and atom and averaged over about 0.1 eV, is highest (1.63) at −1.25 eV. It stays above half of that from −2.63 to −0.53 eV, which reaches beyond those 1.5 eV. Within 1.5 eV of the Fermi level it is lowest (0.14) at +0.90 eV."]}, "run_times": {"this_property": ["Our DFT code, r²SCAN single point with density of states (8 atoms, 384 k-points, 2,475-point k-mesh for the density of states): 43 s on 4 vCPUs (AMD EPYC)."]}}